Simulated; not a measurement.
{"formula": "Ag3Zn7Al2", "space_group": "P2/m", "property": "plasma frequency and Fermi velocity", "method": {"name": "r²SCAN", "program": "The DFT code and BoltzTraP2 26.3.1", "known_error": "In our tests on 28 metals, its plasma frequencies missed the measured ones by 13% in the median and were mostly too high, most of all in the magnets Fe and FeSn, at 1.7 and 2.6 times the measured."}, "notes": ["BoltzTraP2 interpolated the bands from 2282 irreducible k-points. The sums over the Fermi surface are at 300 K, without spin–orbit coupling. The plasma frequency is Drude's, unscreened. All electrons are taken to have one mean free path λ, which isn't calculated. Correlations that make electrons heavier are left out."], "values": {"plasma_frequency_eV": 6.06, "rms_fermi_velocity_1e5_m_per_s": 9.92, "resistivity_times_mean_free_path_1e-16_ohm_m2": 14.2, "lowest_plasma_frequency_eV": 5.65, "highest_plasma_frequency_eV": 6.31, "resistivity_times_mean_free_path_along_best_axis_1e-16_ohm_m2": 12.8, "resistivity_times_mean_free_path_along_worst_axis_1e-16_ohm_m2": 17.4}, "structure": {"cell": {"a": 4.427, "b": 2.752, "c": 15.867, "beta": 97.99}, "sites": [["Ag", "1a", 0, 0, 0], ["Ag", "2n", 0.2973, 0.5, 0.6232], ["Zn", "1e", 0.5, 0.5, 0], ["Zn", "2m", 0.233, 0, 0.4614], ["Zn", "2m", 0.2923, 0, 0.8517], ["Zn", "2n", 0.2193, 0.5, 0.1557], ["Al", "2m", 0.1681, 0, 0.2963]], "relaxed_in": "r²SCAN", "starting_structure": "a calculated one from the Alexandria database"}, "ground_state": {"method": "r²SCAN", "program": "dft", "energy_above_hull_meV_per_atom": 101, "magnetic_order": "none"}, "notes_on_the_results": {"notes": ["The plasma frequency is 6.31 eV at 4° from the normal to the bc plane, 6.21 along b and 5.65 at 4° from c, with a root mean square of 6.06. On their own k-mesh, these sums have 0.23 states per eV and atom at the Fermi level.", "The resistivity times λ is 12.8 × 10⁻¹⁶ Ω m² along b, 13.1 along a and 17.4 normal to the ab plane, with a harmonic mean of 14.2."]}, "run_times": {"this_property": ["r²SCAN single point with band energies, 11 runs (12 atoms, 224 k-points): from 13 s (bands at 409 k-points) to 36 s (bands at 571 k-points) on 16 vCPUs, summing to 4.0 min.", "BoltzTraP2, band interpolation and Boltzmann transport, 4 runs (12 atoms, 8 bands): from 8 s (120 irreducible k-points) to 27 s (2,282 irreducible k-points) on 4 vCPUs (AMD EPYC), summing to 60 s.", "Together these used 68 vCPU-minutes."]}}